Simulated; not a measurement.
{"formula": "NiPd4", "space_group": "I4/mmm", "property": "vacancy", "of": {"defect": "Ni vacancy", "charge": 0}, "method": {"name": "r²SCAN supercell, relaxed in a fixed cell", "program": "dft", "known_error": "In 25 pure metals the vacancy's energy was 0.3 eV from the measured one on average and up to 1.1 eV off; no alloy or metallic compound was checked, and of magnetic compounds only two oxides, whose O vacancies were 0.3 and 0.9 eV too high."}, "notes": ["It is in a ferromagnetic supercell of 60 atoms that repeats every 9.9 Å.", "In the compound the chemical potential of Ni is at most its element's, and wherever it is lower, the vacancy costs less by as much.", "The remaining notes are on the crystal's structure and ground state.", "r²SCAN can give a metal moments that are too large, or that the real one lacks, and can choose the wrong order."], "values": {"formation_energy_with_its_atom_put_in_its_element_eV": 1.09, "the_same_with_no_atom_moved_eV": 1.17, "element_as": "ferromagnetic fcc Ni (space group Fm-3m)", "change_of_net_moment_muB": -0.7}, "structure": {"cell": {"a": 2.746, "c": 18.782}, "sites": [["Ni", "2a", 0, 0, 0], ["Pd", "4e", 0, 0, 0.1968], ["Pd", "4e", 0, 0, 0.4103]], "relaxed_in": "r²SCAN", "starting_structure": "a calculated one from the Alexandria database"}, "ground_state": {"method": "r²SCAN", "program": "dft", "energy_above_hull_meV_per_atom": 2, "magnetic_order": "ferromagnetic"}, "notes_on_the_results": {"notes": ["Relaxing moves the nearest atoms: 8 Pd by 0.06 Å inwards; 4 Ni by 0.03 Å outwards.", "A learned potential (PET-OMat) gave DFT its first guess, and found no other low minimum by pushing the atoms around this vacancy."]}, "run_times": {"this_property": ["The learned potential PET-OMat, relaxations of a supercell with a vacancy (59 atoms, 1 defect position): 28 s on 16 vCPUs (Intel Xeon).", "r²SCAN relaxation in a fixed cell, 2 runs (3×3×3 k-mesh, spin-polarised): 6.2 min (59 atoms, 4 steps) and 7.2 min (60 atoms, 6 steps) on 16 vCPUs (Intel Xeon).", "r²SCAN single point (5 atoms, 2,304 k-points, spin-polarised): 11 s on one H100 GPU.", "r²SCAN single point (5 atoms, 324 k-points, spin-polarised): 37 s on 4 vCPUs (AMD EPYC 9R45).", "r²SCAN single point (59 atoms, 3×3×3 k-mesh, spin-polarised): 11 s on one H100 GPU.", "r²SCAN single point, 2 runs (192 k-points, spin-polarised): 30 min (60 atoms) and 31 min (59 atoms) on 16 vCPUs (Intel Xeon).", "Together these used 20 vCPU-hours and 21 s of an H100.", "Its runs, timed or not, include those on the perfect crystal, but not any shared ones behind its element's energy."]}}